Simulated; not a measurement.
{"formula": "OsPS", "space_group": "P2_1/c", "property": "orbital make-up of the electronic states", "method": {"name": "r²SCAN, with Löwdin's projections of the states", "program": "our DFT code", "known_error": "In our tests on 61 crystals, our DFT code and VASP agreed within 0.05 eV on a centre and 1 point on a share nine times in ten, but another choice of orbitals often changes a share by 10 to 60% of itself, and typically moves a centre by 0.1 eV, or by 0.3 for an early metal's d and 0.7 for a metal's p."}, "notes": ["Our DFT code projects the states on free atoms' orbitals, made orthogonal by Löwdin's method, and our own script averages over energy, so counts and shares are approximate.", "A shell's centre is the mean energy of the middle 80% of its filled states, over all its element's atoms, and its marks are the means around their 10% and 90% points. Its count includes its share of the bonds, so a formally empty shell has one too.", "Energies are from the valence-band top, and states are counted down to −12 eV, or −17 for P 3p and S 3p. A shell may have gaps between its marks, so its centre is a mean and needn't be a level. Weight in a distant band can pull a mark far out, and the centre too.", "The shares of the highest filled and the lowest empty state are means over any states that are degenerate with them. Those within 0.3 eV can differ, since a flatter band nearby can outweigh that state.", "The rest of the states lies in shells that aren't named, such as most elements' outer s, or in no orbital, as between the atoms. Most metals' empty p shells aren't projected on, so their neighbours' counts and shares take in part of that weight.", "These states are calculated without spin–orbit coupling, which would split Os 5d."], "caution": "The crystal's structure or ground state is in some doubt; see the notes after the results.", "values": {"filled_shells": {"Os 5d": {"electrons_per_atom": 7.0, "centre_eV": -2.81, "lower_mark_eV": -6.7, "upper_mark_eV": -0.7}, "P 3p": {"electrons_per_atom": 3.4, "centre_eV": -3.84, "lower_mark_eV": -8.2, "upper_mark_eV": -1.1}, "S 3p": {"electrons_per_atom": 4.2, "centre_eV": -5.17, "lower_mark_eV": -8.2, "upper_mark_eV": -1.6}}, "shares_within_0.3_eV_of_the_valence_band_top_percent": {"Os 5d": 70, "P 3p": 12, "S 3p": 11, "the rest": 7}, "shares_within_0.3_eV_of_the_conduction_band_bottom_percent": {"Os 5d": 62, "S 3p": 26, "P 3p": 6, "the rest": 5}, "shares_of_the_highest_filled_state_percent": {"Os 5d": 48, "S 3p": 25, "P 3p": 17, "the rest": 10}, "shares_of_the_lowest_empty_state_percent": {"Os 5d": 61, "S 3p": 27, "P 3p": 8, "the rest": 4}}, "structure": {"cell": {"a": 5.775, "b": 5.779, "c": 5.84, "beta": 110.77}, "sites": [["Os", "4e", 0.2267, 0.0027, 0.2078], ["P", "4e", 0.3496, 0.1229, 0.626], ["S", "4e", 0.1632, 0.6225, 0.309]], "relaxed_in": "r²SCAN", "starting_structure": "a calculated one from the Materials Project"}, "ground_state": {"method": "r²SCAN", "program": "our DFT code", "energy_above_hull_meV_per_atom": 74, "magnetic_order": "none"}, "notes_on_the_results": {"notes": ["The remaining notes are on the crystal's structure and ground state.", "The crystal lies 74 meV per atom above another structure of this formula, one from our own calculations in space group P2_1/c too but with its atoms arranged differently.", "At its size, the gap in r²SCAN is typically 20 to 40% too narrow, by our tests, and can be under half the real one."]}, "run_times": {"this_property": ["Our DFT code, r²SCAN single point with density of states (12 atoms, 5×5×5 k-mesh, 1,100-point k-mesh for the density of states): 14 s on 16 vCPUs (AMD EPYC)."]}}